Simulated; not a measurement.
{"formula": "K2Co3(SO4)3(OH)2·2H2O", "space_group": "Cmc2_1", "property": "magnetic ground state among collinear orders", "method": {"name": "r²SCAN+U (U = 2.3 eV on Co)", "program": "dft", "known_error": "On oxides and halides with a U in our tests, it told rightly whether a magnet has a net moment or is an antiferromagnet in 158 of 184, missed measured ordered moments by 0.3 μB on average, and gave an order to 10 of 11 that really have none. Its competing phases and elements may have used any of our builds. Put on one zero, their energies agreed within 0.13 meV per atom in nine of ten, but about one magnetic run in fifty ended in another state."}, "notes": ["The moments are spins alone, and a site's is that within a sphere whose radius is about 0.4 of its atom's shortest bond.", "A label such as Co1 counts that element's sites, in the structure's order.", "In our tests on oxides, the gap in r²SCAN with a U missed measured ones by 0.5 eV on average, and was about as often too wide as too narrow."], "caution": "Some of these results are doubtful; see the notes after them.", "structure": {"cell": {"a": 17.808, "b": 7.582, "c": 9.752}, "sites": [["K", "8b", 0.1928, 0.0462, 0], ["Co", "4a", 0, 0.1976, 0.2626], ["Co", "8b", 0.0862, 0.4663, 0.5472], ["H", "4a", 0, 0.2024, 0.5126], ["H", "4a", 0, 0.4718, 0.7623], ["H", "8b", 0.0868, 0.1734, 0.7061], ["H", "8b", 0.1662, 0.2626, 0.7118], ["S", "4a", 0, 0.1822, 0.9419], ["S", "8b", 0.1755, 0.3031, 0.2751], ["O", "4a", 0, 0.0625, 0.0619], ["O", "4a", 0, 0.0782, 0.8125], ["O", "4a", 0, 0.312, 0.4614], ["O", "4a", 0, 0.4528, 0.1826], ["O", "8b", 0.0682, 0.2932, 0.942], ["O", "8b", 0.1168, 0.1628, 0.2684], ["O", "8b", 0.1239, 0.2353, 0.6506], ["O", "8b", 0.1598, 0.4264, 0.3882], ["O", "8b", 0.1778, 0.3985, 0.142], ["O", "8b", 0.2485, 0.2177, 0.2995]], "relaxed_in": "r²SCAN+U (U = 2.3 eV on Co)", "starting_structure": "a measured one from the Crystallography Open Database"}, "values": {"magnetic_order": "ferrimagnetic", "kind_of_order_is_decided_in_this_method": false, "net_moment_μB_per_formula_unit": 3.0, "magnetisation_T": 0.11, "site_moments_μB": {"Co1": -2.63, "Co2": 2.63}, "list_of_orders": [{"order": "the ground state's order (spins opposed in none of the Co2–Co2 pairs at 3.07 Å, all of the Co1–Co2 pairs at 3.64 Å, all at 3.77 Å, all at 5.67 Å and none of the Co2–Co2 pairs at 6.96 Å)", "energy_meV_per_magnetic_atom": -9.7}, {"order": "spins opposed in none of the Co2–Co2 pairs at 3.07 Å, all of the Co1–Co2 pairs at 3.64 Å, all at 3.77 Å, all at 5.67 Å and all of the Co2–Co2 pairs at 6.96 Å", "energy_meV_per_magnetic_atom": -9.7}, {"order": "spins opposed in none of the Co2–Co2 pairs at 3.07 Å, all of the Co1–Co2 pairs at 3.64 Å, all at 3.77 Å, none at 5.67 Å and half of the Co2–Co2 pairs at 6.96 Å", "energy_meV_per_magnetic_atom": -9.2}, {"order": "spins opposed in all of the Co2–Co2 pairs at 3.07 Å, half of the Co1–Co2 pairs at 3.64 Å, half at 3.77 Å, half at 5.67 Å and all of the Co2–Co2 pairs at 6.96 Å", "energy_meV_per_magnetic_atom": -4.3}, {"order": "parallel spins", "energy_meV_per_magnetic_atom": 0}]}, "ground_state": {"method": "r²SCAN+U", "program": "dft", "energy_above_hull_meV_per_atom": 0}, "notes_on_the_results": {"notes": ["By their coarse meshes of k-points, the list's energies can be several meV off.", "The magnetic order is undecided, since the lowest states are too close to rank with confidence. One of them has opposed spins and no net moment, and the values are for another. Spins are parallel out to 3.07 Å, and opposed in all of the Co1–Co2 pairs at 3.64 Å and in all at 3.77 Å.", "This is the lowest state found from 23 collinear starts. The list's distances and energies, per Co, are from rougher runs with fewer k-points, on the structure relaxed from parallel spins. With the full k-points, and relaxed only where that promised a gain, this state lies 9.7 meV per Co below parallel spins. Relaxing this order promised next to no gain, so its structure is the one to which the parallel start relaxed. The list leaves out further states, from −6.9 up.", "The electrons with a U may settle in several states, and this is the lowest that a search found in this cell."]}}